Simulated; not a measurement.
{"formula": "Ca3InGa", "space_group": "Cmcm", "property": "optical response and colour of a metal", "method": {"name": "r²SCAN", "program": "dft", "known_error": "In our tests on 21 metals, its reflectance near 633 nm missed the measured one by 4 percentage points in the median, but by 19 to 28 in copper, TiN and AuAl₂, and in an earlier test by 38 in VN."}, "notes": ["The spectrum is that of independent particles, without local fields or spin–orbit coupling. The free electrons' damping isn't calculated, but taken as 0.1 eV. The transitions between bands are smeared by 0.1 eV, and their lifetimes, which would smooth peaks and dips, are left out.", "A reflectance is a flat surface's at normal incidence, and the colour is that of its mirror reflection in daylight. They and ε are means over polarisations. The film is free-standing and has that mean ε, and the sunlight is AM1.5G. The sphere is far smaller than the wavelength, and a value for a range is a mean over photon energy.", "The lowest plasmon is taken as the first energy at which ε₁ rises through zero with an ε₂ under 2, or under 5 if that zero is sharp. The strongest peak of energy loss can lie far higher. Over 8 eV ε₁ often grazes zero, so the plasmon can be many eV wide, and another zero could have counted. Its energy hasn't been tested against measurement."], "values": {"unscreened_plasma_energy_of_free_electrons_eV": 4.5, "least_unscreened_plasma_energy_over_polarisations_eV": 3.87, "polarisation_of_plasmon_and_onset": "along c", "lowest_plasmon_eV": 10.69, "interband_onset_eV": null, "reflectance_percent": {"450 nm": 50, "550 nm": 64, "633 nm": 70, "650 nm": 71}, "permittivity_at_633_nm": {"ε1": -10, "ε2": 8.9}, "interband_ε2": {"0.5 eV": 47, "0.75 eV": 33, "1 eV": 21, "1.25 eV": 22, "1.5 eV": 16, "2 eV": 8.4, "3 eV": 6.1, "5 eV": 4.4}, "plasmonic_quality_−ε1/ε2_at_633_nm": 1.1, "colour_CIELAB": {"L*": 84, "a*": 1, "b*": 12, "C*": 12}, "sunlight_absorbed_by_an_opaque_piece_percent": 32, "daylight_through_a_10_nm_film_percent": 45, "width_of_hyperbolic_range_eV": 0.0, "absorption_of_a_small_sphere_in_water_um2_per_um3": {"400 to 700 nm": 35, "700 to 1350 nm": 5.6}, "mean_interband_ε2_from_800_to_2500_nm": 26}, "structure": {"cell": {"a": 5.318, "b": 21.026, "c": 5.306}, "sites": [["Ca", "4c", 0, 0.0734, 0.25], ["Ca", "4c", 0, 0.2501, 0.25], ["Ca", "4c", 0, 0.4272, 0.25], ["In", "4c", 0, 0.6585, 0.25], ["Ga", "4c", 0, 0.8431, 0.25]], "relaxed_in": "r²SCAN", "starting_structure": "a calculated one from the Alexandria database"}, "ground_state": {"method": "r²SCAN", "program": "dft", "energy_above_hull_meV_per_atom": 74, "magnetic_order": "none"}, "notes_on_the_results": {"notes": ["The free electrons' plasma energy is 4.50 eV (4.8 along a, 3.9 along b and 4.8 along c). The plasmon is given for light polarised along c, where the crystal conducts best. With the transitions between bands, the lowest plasmon lies at 10.69 eV, where that polarisation's ε₁ rises through zero and ε₂, with the free electrons' part, is 0.29.", "For light polarised along c, the ε₂ of the transitions between bands is already over 1 at 0.3 eV, the lowest energy that is looked at, so no onset is given. A clear window, in which it stays under 1 just above the plasmon, is looked for only where the plasmon lies under 5 eV.", "At 633 nm, depending on the polarisation, it reflects 67% along a, 75% along b and 67% along c, a contrast of 8 points.", "The absorption of a small sphere of it in water has no strong, clear peak between 0.5 and 5 eV, but rises to 93 μm² per μm³ by 5 eV. The sphere's plasmon needs ε₁ near −3.5 and a small ε₂."]}, "run_times": {"this_property": ["r²SCAN single point with independent-particle optics (10 atoms, 196 k-points, 169 bands, k·p interpolation between the k-points): 2.4 min on 4 vCPUs (AMD EPYC)."]}}